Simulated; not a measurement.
{"formula": "Mg2ZrIn3", "space_group": "Cmmm", "property": "optical response and colour of a metal", "method": {"name": "r²SCAN", "program": "dft", "known_error": "In our tests on 21 metals, its reflectance near 633 nm missed the measured one by 4 percentage points in the median, but by 19 to 28 in copper, TiN and AuAl₂, and in an earlier test by 38 in VN."}, "notes": ["The spectrum is that of independent particles, without local fields or spin–orbit coupling. The free electrons' damping isn't calculated, but taken as 0.1 eV. The transitions between bands are smeared by 0.1 eV, and their lifetimes, which would smooth peaks and dips, are left out.", "A reflectance is a flat surface's at normal incidence, and the colour is that of its mirror reflection in daylight. They and ε are means over polarisations. The film is free-standing and has that mean ε, and the sunlight is AM1.5G. The sphere is far smaller than the wavelength, and a value for a range is a mean over photon energy.", "The lowest plasmon is taken as the first energy at which ε₁ rises through zero with an ε₂ under 2, or under 5 if that zero is sharp. The strongest peak of energy loss can lie far higher. Over 8 eV ε₁ often grazes zero, so the plasmon can be many eV wide, and another zero could have counted. Its energy hasn't been tested against measurement."], "values": {"unscreened_plasma_energy_of_free_electrons_eV": 4.03, "least_unscreened_plasma_energy_over_polarisations_eV": 3.6, "polarisation_of_plasmon_and_onset": "along a", "lowest_plasmon_eV": 12.64, "interband_onset_eV": null, "reflectance_percent": {"450 nm": 61, "550 nm": 61, "633 nm": 60, "650 nm": 60}, "permittivity_at_633_nm": {"ε1": 2.4, "ε2": 32}, "interband_ε2": {"0.5 eV": 33, "0.75 eV": 25, "1 eV": 24, "1.25 eV": 36, "1.5 eV": 40, "2 eV": 32, "3 eV": 21, "5 eV": 6.0}, "colour_CIELAB": {"L*": 82, "a*": 0, "b*": -1, "C*": 1}, "sunlight_absorbed_by_an_opaque_piece_percent": 40, "daylight_through_a_10_nm_film_percent": 14, "width_of_hyperbolic_range_eV": 0.0, "absorption_of_a_small_sphere_in_water_um2_per_um3": {"400 to 700 nm": 9.9, "700 to 1350 nm": 3.4}, "mean_interband_ε2_from_800_to_2500_nm": 31}, "structure": {"cell": {"a": 4.442, "b": 13.585, "c": 4.317}, "sites": [["Mg", "4i", 0, 0.3324, 0], ["Zr", "2a", 0, 0, 0], ["In", "2c", 0.5, 0, 0.5], ["In", "4j", 0, 0.1673, 0.5]], "relaxed_in": "r²SCAN", "starting_structure": "a calculated one from the Alexandria database"}, "ground_state": {"method": "r²SCAN", "program": "dft", "energy_above_hull_meV_per_atom": 7, "magnetic_order": "none"}, "notes_on_the_results": {"notes": ["The free electrons' plasma energy is 4.03 eV (4.7 along a, 3.6 along b and 3.8 along c). The plasmon is given for light polarised along a, where the crystal conducts best. That polarisation's ε₁ first rises through zero at 0.88 eV, but with an ε₂ of 20 that is too damped to count as a plasmon. The lowest zero that is sharp, or has little loss, is the plasmon at 12.64 eV.", "Up to 8 eV, the mean ε₂ of the transitions between bands has a local peak of 41 at 1.4 eV. For light polarised along a, the ε₂ of the transitions between bands is already over 1 at 0.3 eV, the lowest energy that is looked at, so no onset is given. A clear window, in which it stays under 1 just above the plasmon, is looked for only where the plasmon lies under 5 eV.", "At 633 nm, by axis, ε is 6.5 + 33i along a, −2.8 + 39i along b and 3.4 + 26i along c. Depending on the polarisation, it reflects 59% along a, 65% along b and 56% along c, a contrast of 9 points.", "The absorption of a small sphere of it in water has no strong, clear peak between 0.5 and 5 eV, but rises to 56 μm² per μm³ by 5 eV. The sphere's plasmon needs ε₁ near −3.5 and a small ε₂.", "From 1.47 eV to 2.45 eV, ε₁ is negative for one polarisation and positive for another, and that is the widest of several such stretches. But to count as hyperbolic it has to be larger in size than ε₂ in both, and no such range is 0.05 eV wide. Within that stretch it comes nearest at 1.60 eV, where ε is 14 + 29i along a, 8.5 + 49i along b and −4.7 + 33i along c."]}, "run_times": {"this_property": ["r²SCAN single point with independent-particle optics (6 atoms, 480 k-points, 43 empty bands): 12 min on 4 vCPUs (AMD EPYC)."]}}